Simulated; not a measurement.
{"formula": "Dy2O3", "space_group": "Ia-3", "property": "relaxed structure and ground state", "method": {"name": "rev-vdW-DF2", "program": "VASP 6.6.1", "in_general": "The crystal is relaxed with density functional theory in VASP, a plane-wave PAW code, using rev-vdW-DF2, a nonlocal van der Waals functional, with spin. DFT starts from a learned potential's guess (PET-MAD or PET-OMat) where that lies near the starting structure, and from the starting structure too where the guess goes far. A few collinear magnetic orders are tried wherever a moment survives, and the relaxation keeps the starting symmetry unless such an order lowers it. All this is at 0 K, for perfectly ordered crystals, without zero-point energy, spin–orbit coupling or a Hubbard U. VASP gives the energies, forces and stresses, and our own optimiser moves the atoms and the cell, with the stress corrected for the finite cutoff.", "caveats": ["Holding 4f in the core can leave false steps in formation energy against La and Lu, which keep it in the valence. We haven't measured them in rev-vdW-DF2. A frozen 4f shell overstates the lanthanides' contraction. In our r²SCAN tests against measured cells, insulators' volumes were typically 2% too large with Pr or Nd and 1 to 2% too small with Dy to Tm, against 0.5% too large with Y, La or Lu.", "Our PAW files hold the 4f electrons of Dy in the core, as those of a trivalent ion, so its 4f moments and levels are left out unless a method treats that shell by name."]}, "notes": ["Dy is calculated as trivalent, with its 4f electrons held in the core, so their moment and levels are left out.", "Holding 4f in the core can leave false steps in formation energy against La and Lu, which keep it in the valence. We haven't measured them in rev-vdW-DF2. A frozen 4f shell overstates the lanthanides' contraction. In our r²SCAN tests against measured cells, insulators' volumes were typically 2% too large with Pr or Nd and 1 to 2% too small with Dy to Tm, against 0.5% too large with Y, La or Lu."], "structure": {"cell": {"a": 10.613}, "sites": [["Dy", "8a", 0, 0, 0], ["Dy", "24d", 0.2824, 0, 0.25], ["O", "48e", 0.0985, 0.1412, 0.6295]], "relaxed_in": "rev-vdW-DF2", "starting_structure": "a calculated one from the Materials Project", "before_relaxation": {"space_group": "Ia-3", "cell": {"a": 10.665}, "sites": [["Dy", "8a", 0, 0, 0], ["Dy", "24d", 0.2821, 0, 0.25], ["O", "48e", 0.0989, 0.1411, 0.6293]]}}, "values": {"volume_Å3_per_atom": 14.94, "density_g_per_cm3": 8.29, "formation_energy_eV_per_atom": -3.76, "band_gap_eV": 3.88, "least_direct_gap_eV": 3.9, "magnetic_order_without_4f_moments": "none"}, "notes_on_the_results": {"notes": ["Relaxed Dy₂O₃: space group Ia-3, 40 atoms in the primitive cell, 14.94 Å³ per atom, 8.29 g/cm³", "Neighbours: Dy1 has 6 O at 2.29 Å [DyO₆ octahedron, angles 80 to 100°]. Dy2 has 6 O (2 at 2.25, 2 at 2.27 and 2 at 2.34 Å). O has 4 Dy at 2.25 to 2.34 Å. The shortest Dy–Dy distance is 3.52 Å.", "Formation energy: −3.760 eV per atom, from hcp Dy (space group P6_3/mmc) and O₂ molecules.", "Magnetism: no moments survive from a start with parallel spins. Dy's 4f moment is left out, since its 4f electrons are held in the core.", "Band gap (rev-vdW-DF2): 3.88 eV, indirect, from a point near k = (0.5, 0, 0) to Γ. At their nearest, the two edges' k-points lie 0.30 Å⁻¹ apart. The least direct gap is 3.90 eV, at Γ. Here k is in the reciprocal axes of the conventional cell."]}, "run_times": {"this_calculation": ["The learned potential PET-OMat, first guess at the structure, which DFT may not use (40 atoms): 10 s on 4 vCPUs (Intel Xeon).", "VASP, rev-vdW-DF2 single point, 2 runs (40 atoms): 1.9 min (2×2×2 k-mesh, spin-polarised, light settings) and 3.7 min (32 k-points) on 32 vCPUs (AMD EPYC).", "The learned potential PET-OMat, finite-difference Hessian to precondition DFT's relaxation (40 atoms): 9 s on 4 vCPUs (Intel Xeon).", "VASP, rev-vdW-DF2 relaxation (40 atoms, 2×2×2 k-mesh, 3 steps): 3.8 min on 32 vCPUs (AMD EPYC).", "VASP, rev-vdW-DF2 single point with band energies (40 atoms, 3×3×3 k-mesh, bands at 38 k-points): 7.7 min on 32 vCPUs (AMD EPYC).", "Together these used 9.1 vCPU-hours."]}}